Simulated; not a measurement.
{"formula": "BaTiO3", "space_group": "R3m", "property": "a dopant's or impurity's charge states, levels and formation energy", "of": {"defect": "Sr on Ba's site"}, "series": ["Guests on Ba's site in BaTiO3 (R3m)", "Sr on Ba's site in different crystals"], "results": {"r²SCAN": {"method": {"name": "r²SCAN supercell at one k-point, searched from several starting structures in PBEsol, corrected for its size, and set against HSE06's band edges, with the energies of the states that are stable or nearly so from a larger supercell of 130 atoms", "program": "VASP 6.6.1 for the supercells and the alignment of the band edges, and our DFT code for the host's permittivities, gap in HSE06 and competing phases, with our own scripts for the search, the relaxations and the size correction", "known_error": "As it's run here, against 16 measured levels of s and p elements on a site (12 in Si or Ge), this method was 0.09 eV off on average, or 7% of the gap (34% at worst), where guessing mid-gap is 31% off. That passed our mark. It gave no value for 2 more. The tests of the method as it's run here weren't blind: the calculation, and our rules for which values count, were refined after results on those cases had been seen, though nothing was fitted to them. Formation energies were checked only for 8 interstitial 3d metals in Si, and were 0.43 eV (16%) from measured ones on average, and mostly too low.", "formation_energies": "They are VASP's, all raised by 0.20 eV, which is our DFT code's difference from it on single points at a charge of 0, each with its own elements. That is because VASP's PAW files here are lighter. At a charge of +2 the shifted energy still lies about 0.18 eV above our DFT code's."}, "values": {"host_band_gap_in_HSE06_eV": 3.96, "stable_charges": [0], "further_charges_may_be_stable": true, "transition_levels": [], "formation_energy_with_fermi_level_at_valence_band_top_eV": {"0": 0.11}, "formation_energy_with_fermi_level_in_mid_gap_eV": 0.11, "growth_for_these_energies": {"favours_the_defect": "most", "chemical_potentials_from_elements_at_0_K_eV": {"Sr": -5.08, "Ba": -4.86}, "in_equilibrium_with": ["solid SrTiO₃ from the Materials Project"]}}, "bader_charges": {"method": "Bader's partition of r²SCAN's density in our DFT code, on VASP's structures and spins, in units of e. They are usually much smaller than formal charges.", "by_the_cell's_charge": {"+2": {"guest": 1.65, "atom_that_it_replaces": 1.58, "nearest_neighbours": [{"element": "O", "count": 11, "mean_charge": -1.18, "in_the_perfect_crystal": -1.29}]}, "0": {"guest": 1.64, "atom_that_it_replaces": 1.58, "nearest_neighbours": [{"element": "O", "count": 12, "mean_charge": -1.29, "in_the_perfect_crystal": -1.29}]}}}, "second_code": {"method": "Our DFT code repeated the stable states in r²SCAN as single points on VASP's structures and spins, with its own PAW files and its own energies of the elements. It then searched each for a lower electronic state, with the spin free and the atoms held. The structures, the band edges, any change in a larger supercell and any hydrogen-like estimate are taken from the first calculation, so those aren't checked.", "formation_energy_from_the_elements_in_mid_gap": {"dft_eV": -0.11, "difference_as_percent": 65.1}, "search_by_charge": {"+2": "It found no state more than 0.05 eV lower.", "0": "It found no state more than 0.05 eV lower."}}}, "HSE06": {"method": {"name": "HSE06 supercell at one k-point, with the atoms relaxed from where r²SCAN left them after a search in PBEsol, and corrected for its size, with r²SCAN's changes of energy in a larger supercell of 130 atoms", "program": "Our DFT code, after the semilocal runs in VASP 6.6.1, with our own scripts for the search, the relaxations and the size correction", "known_error": "As it's run here, against 18 measured levels of s and p elements on a site (13 in Si or Ge), this method was 0.08 eV off on average, or 9% of the gap (36% at worst), and mostly too high, where guessing mid-gap is 32% off. That passed our mark. The tests of the method as it's run here weren't blind: the calculation, and our rules for which values count, were refined after results on those cases had been seen, though nothing was fitted to them."}, "values": {"host_band_gap_eV": 4.16, "stable_charges": null, "transition_levels": [{"charges": "+2/0", "above_valence_band_eV": null, "below_conduction_band_eV": null}]}}, "DD-RSH-CAM": {"method": {"name": "DD-RSH-CAM supercell at one k-point, with the atoms relaxed from where r²SCAN left them after a search in PBEsol, and corrected for its size, with r²SCAN's changes of energy in a larger supercell of 130 atoms", "program": "Our DFT code, after the semilocal runs in VASP 6.6.1, with our own scripts for the search, the relaxations and the size correction", "known_error": "As it's run here, against 16 measured levels of s and p elements on a site (13 in Si or Ge), this method was 0.10 eV off on average, or 10% of the gap (42% at worst), and mostly too high, where guessing mid-gap is 31% off. That passed our mark. It gave no value for 2 more. The tests of the method as it's run here weren't blind: the calculation, and our rules for which values count, were refined after results on those cases had been seen, though nothing was fitted to them."}, "values": {"host_band_gap_eV": 5.19, "stable_charges": null, "transition_levels": [{"charges": "+2/0", "above_valence_band_eV": null, "below_conduction_band_eV": null}]}}}, "formation_energy_from_the_elements_in_mid_gap": {"about": "The guest comes from its element at 0 K, and any atom that it replaces returns to its own, so no compound limits their chemical potentials. The Fermi level is in the middle of HSE06's gap, and each method has its own lowest charge there. The elements have r²SCAN's structures and magnetic orders in each method, but for weak moments and moves worth under 0.05 eV, and any change that r²SCAN found in a larger supercell is added in each. Unless it's noted otherwise, the r²SCAN and rev-vdW-DF2 values are VASP's, shifted by our DFT code's difference from it on single points in r²SCAN. The HSE06 value comes from the same code and supercells as its levels, with no dispersion forces. The rev-vdW-DF2 value comes from single points in VASP on r²SCAN's structures and spins, at each charge within 0.5 eV of the lowest in r²SCAN. HSE06's and rev-vdW-DF2's formation energies haven't been checked against measurements.", "r²SCAN": {"program": "VASP, shifted towards our DFT code", "charge": 0, "energy_eV": -0.11}, "HSE06": {"program": "our DFT code", "charge": 0, "energy_eV": -0.11, "by_charge_with_fermi_level_at_valence_band_top_eV": {"0": -0.11}}, "rev-vdW-DF2": {"program": "VASP, shifted towards our DFT code", "charge": 0, "energy_eV": -0.03}, "agreement": {"on_the_sign": "too near zero to tell", "spread_eV": 0.08}}, "explaining_quantities": {"about": "These are for the first supercell, and the charges that came out stable, except those whose energy is only an estimate. Each functional relaxes from the last one's structure, and stops once it's predicted to gain under 8 meV more (16 in r²SCAN, after its first step), so distances may be a few hundredths of an Å off its own minimum, or still the last one's. One k-point can split bonds that should be equal, by as much as 6% for a soft centre in a narrow gap, and so a splitting of that size doesn't show a real distortion. A guest's move off its site may be false too. Orbitals are Kohn–Sham ones at the supercell's one k-point, which misses the band edges, and count from that functional's own valence-band top with no correction for the cell's charge, so they aren't transition levels. The nearest atoms needn't all be bonded.", "host_band_edges_on_r²SCAN's_structure_with_the_mean_potentials_aligned": {"r²SCAN": {"valence_band_top_eV": 0.0, "conduction_band_bottom_eV": 2.83}, "HSE06": {"valence_band_top_eV": -0.73, "conduction_band_bottom_eV": 3.23}}, "host_static_permittivity_in_r²SCAN_principal_values": [23.8, 46.5, 46.5], "r²SCAN": {"moments_and_shares": "within VASP's atomic spheres", "nearest_atoms_of_the_replaced_atom_Å": {"O": [2.79, 2.79, 2.8, 2.84, 2.84, 2.84, 2.84, 2.84, 2.85, 2.91, 2.91, 2.91]}, "by_charge": {"+2": {"is_settled": false, "nearest_atoms_Å": {"O": [2.51, 2.56, 2.63, 2.71, 2.71, 2.76, 2.77, 2.78, 2.78, 2.88, 2.88, 3.17]}, "guest_off_its_site_Å": 0.16, "largest_move_of_a_host_atom_Å": 0.75, "the_cell's_moment_μB": 0, "highest_filled_orbital": {"eV": -0.09, "percent_on_the_guest": 0}, "lowest_empty_orbital": {"eV": 2.74, "percent_on_the_guest": 0}}, "0": {"no_atom_moved_in_this_functional": true, "nearest_atoms_Å": {"O": [2.68, 2.7, 2.7, 2.8, 2.8, 2.81, 2.81, 2.81, 2.83, 2.94, 2.94, 2.96]}, "guest_off_its_site_Å": 0.07, "largest_move_of_a_host_atom_Å": 0.05, "the_cell's_moment_μB": 0, "highest_filled_orbital": {"eV": -0.11, "percent_on_the_guest": 0}, "lowest_empty_orbital": {"eV": 2.82, "percent_on_the_guest": 0}}}}, "HSE06": {"moments_and_shares": "Hirshfeld's and Voronoi's, in our DFT code", "nearest_atoms_of_the_replaced_atom_Å": {"O": [2.77, 2.77, 2.77, 2.84, 2.84, 2.84, 2.84, 2.84, 2.85, 2.93, 2.93, 2.94]}, "by_charge": {"+2": {"is_settled": false, "nearest_atoms_Å": {"O": [2.51, 2.57, 2.62, 2.71, 2.72, 2.72, 2.76, 2.78, 2.79, 2.91, 2.93, 3.2]}, "guest_off_its_site_Å": 0.16, "largest_move_of_a_host_atom_Å": 0.77, "the_cell's_moment_μB": 0, "highest_filled_orbital": {"eV": -0.1, "percent_on_the_guest": 0}, "lowest_empty_orbital": {"eV": 4.2, "percent_on_the_guest": 0}}, "0": {"is_settled": false, "nearest_atoms_Å": {"O": [2.67, 2.68, 2.68, 2.81, 2.81, 2.81, 2.82, 2.82, 2.83, 2.98]}, "guest_off_its_site_Å": 0.07, "largest_move_of_a_host_atom_Å": 0.04, "the_cell's_moment_μB": 0, "highest_filled_orbital": {"eV": -0.14, "percent_on_the_guest": 0}, "lowest_empty_orbital": {"eV": 4.26, "percent_on_the_guest": 0}}}}, "DD-RSH-CAM": {"moments_and_shares": "Hirshfeld's and Voronoi's, in our DFT code", "nearest_atoms_of_the_replaced_atom_Å": {"O": [2.77, 2.77, 2.77, 2.84, 2.84, 2.84, 2.84, 2.84, 2.85, 2.94, 2.94, 2.94]}, "by_charge": {"+2": {"is_settled": false, "nearest_atoms_Å": {"O": [2.52, 2.59, 2.61, 2.71, 2.72, 2.73, 2.74, 2.78, 2.79, 2.93, 2.94, 3.21]}, "guest_off_its_site_Å": 0.15, "largest_move_of_a_host_atom_Å": 0.77, "the_cell's_moment_μB": 0, "highest_filled_orbital": {"eV": -0.1, "percent_on_the_guest": 0}, "lowest_empty_orbital": {"eV": 5.23, "percent_on_the_guest": 0}}, "0": {"is_settled": false, "nearest_atoms_Å": {"O": [2.66, 2.67, 2.68, 2.81, 2.81, 2.81, 2.82, 2.82, 2.83, 2.98, 2.98, 2.99]}, "guest_off_its_site_Å": 0.07, "largest_move_of_a_host_atom_Å": 0.04, "the_cell's_moment_μB": 0, "highest_filled_orbital": {"eV": -0.15, "percent_on_the_guest": 0}, "lowest_empty_orbital": {"eV": 5.29, "percent_on_the_guest": 0}}}}}, "structure": {"host": {"relaxed_in": "r²SCAN", "relaxed_by": "our DFT code", "cell": {"a": 5.68, "c": 6.994}, "sites": [["Ba", "3a", 0, 0, 0], ["Ti", "3a", 0, 0, 0.4865], ["O", "9b", 0.1634, 0.8366, 0.3496]], "starting_structure": "a measured one from the Crystallography Open Database"}, "defect_in_r²SCAN": {"supercell_vectors_Å": [[-5.68, 6.558, -4.663], [2.84, 8.198, 4.663], [5.68, 6.558, -4.663]], "the_16_nearest_atoms_from_the_guest_by_charge_Å": {"+2, not settled": [["O", -1.73, -1.81, 0.1], ["O", -2.5, -0.5, 0.14], ["O", 1.33, 0.76, -2.13], ["O", 2.7, -0.07, 0.13], ["O", 1.29, 2.38, 0.15], ["O", -1.52, 0.76, -2.18], ["O", 1.25, -2.47, 0.14], ["O", -1.51, 2.33, 0.13], ["O", -0.06, -1.73, -2.18], ["O", -0.12, 1.52, 2.44], ["O", 1.27, -0.88, 2.43], ["O", -1.54, -0.92, 2.61], ["Ti", 2.72, 1.46, -1.13], ["Ti", -0.14, 3.16, 1.13], ["Ti", 2.68, -1.71, 1.13], ["Ti", -0.14, -0.1, 3.44]], "0": [["O", 0.0, -1.62, -2.14], ["O", -1.41, 0.83, -2.14], ["O", 1.42, 0.83, -2.14], ["O", -1.42, -2.41, 0.16], ["O", 1.43, -2.4, 0.16], ["O", -2.8, -0.01, 0.16], ["O", 2.81, 0.0, 0.16], ["O", -1.38, 2.45, 0.16], ["O", 1.39, 2.45, 0.15], ["O", -1.38, -0.79, 2.47], ["O", 1.4, -0.79, 2.47], ["O", 0.01, 1.63, 2.47], ["Ti", -2.82, -1.62, 1.14], ["Ti", 2.82, -1.61, 1.14], ["Ti", 0.01, 3.26, 1.14], ["Ti", 0.01, 0.0, 3.46]]}}}, "notes": {"on all the methods": ["Charges from +2 to −2 were calculated, in a supercell of 60 atoms whose images lie 9.8 Å apart. There, at one mean-value k-point, away from Γ, VASP relaxed 46 defect structures with PBEsol, and then, with r²SCAN, the best at each charge that the defect held. A relaxation stops, often at its first step in the second functional, once it is predicted to gain under 4 meV more in the first or 8 meV in the second (16 after its first step), and that gain is counted. One that runs out of steps may have up to 50 meV left. The size correction (after Kumagai and Oba) uses a static permittivity of 24 to 47 by axis. Of the structures in PBEsol, 16 began from random distortions, at charges of +2 and 0, and twelve of these came to no usable end. Where PBEsol left other forms near the best there, the lowest few were relaxed in r²SCAN too. That stage found no clearly lower state that is counted.", "An electron that might trap itself beside it wasn't sought.", "This Sr has no valence electron left to give once the defect's charge is 0, so at +2 the further holes are on the host's atoms.", "Only the nearest neighbours are listed, so longer bonds may be left out.", "Every value leaves out spin–orbit coupling, which in r²SCAN hardly changes the host's gap.", "The host was relaxed with its symmetry kept. On a coarser k-mesh that both codes took, VASP's gap with the supercell's PAW files differs from our DFT code's in HSE06 by −0.079 eV (−2.0%), and in DD-RSH-CAM by −0.089 eV (−1.8%). The conduction-band bottom is set by our DFT code's gap, so depths below it from VASP's cells would change by as much against VASP's own.", "DD-RSH-CAM's share of exact exchange comes from the electronic permittivity in r²SCAN, and wasn't made self-consistent. Fitted to the screening in the random-phase approximation on r²SCAN's bands, its inverse range is 1.46 Å⁻¹.", "The search can still miss a lower structure. In 91 settled defects of a random sample, twelve further random starting structures at each charge that they held lowered the least energy at some Fermi level by over 0.1 eV in 11, in r²SCAN's first supercell. The median of those falls was 0.4 eV (17% of the gap), and the largest 1.9 eV. Counting unstable charges too, 27 of 424 states fell by over 0.1 eV. This record's values include no such further random structures.", "To scale any error here, 0.1 eV is 2.5% of this crystal's gap in HSE06. The tests and other runs of ours that the methods' notes cite mostly used earlier builds of the programs."], "on r²SCAN": ["Aligned by the mean electrostatic potential, HSE06's valence-band top lies 0.73 eV below r²SCAN's, and its conduction-band bottom 0.41 eV above r²SCAN's, whose gap is 2.83 eV with the supercell's settings. Unless it is said below, a deep level stays put while those edges move, so its depth changes by that edge's shift.", "With r²SCAN, VASP also relaxed the states that are stable or nearly so in a larger supercell, of 130 atoms whose images lie 12.7 Å apart, and corrected them likewise. That changed their energies by −0.02 eV at +2, +0.01 eV at +1 with the hole trapped and −0.01 eV at 0. The results include those changes, while the structures and the relaxation that follows a capture are the first cell's. Any other charge takes the change of the nearest one that was repeated without a trapped carrier. Counting from the valence-band top, the first cell alone gave (+2/0) at 0.51 eV. Not all of that is settled.", "At a charge of 0, it has 12 O at 2.68 to 2.96 Å, where Ba had 12 O at 2.78 to 2.93 Å. At a charge of +2, it has 11 O at 2.51 to 2.88 Å, where Ba had 12 O at 2.78 to 2.93 Å (of which 1 O is now 3.17 Å away), and 2 O atoms have moved 0.6 to 0.7 Å towards the defect's site, and two O have formed a bond of 1.52 Å.", "The following capture's numbers are only for information, and aren't settled, since the energy of one of its two charges isn't. At a charge of +1 the defect can capture an electron from the conduction-band bottom, which frees 3.65 eV. The atoms then move, by 1.8 amu^½ Å in mass-weighted distance, and give 0.82 eV to phonons, so the emission peaks at 2.83 eV. Of that relaxation, 0.30 eV is the correction for the cell's size, mostly for the ions' polarisation beyond it. The motion and its forces are only those within the cell. By the forces that set off that motion, the phonons' mean energy is 56 meV, and so the Huang–Rhys factor is 15. That makes the band 0.50 eV wide at half its height in the cold, and 0.57 eV at 300 K. The two states' parabolas cross 2.4 eV up, which is the classical barrier to capture without light. Any error in HSE06's gap passes into these energies. This capture is at the level (+1/0), 0.31 eV above the valence-band top and 3.65 eV below the conduction-band bottom. That isn't among the levels above, since the state at a charge of +1 misses being stable by 0.21 eV where it comes nearest. In that state the hole traps itself. 56% of its orbital is on one O, with 22% in all on two more O nearby. The first O's 2 bonds to Ti, of 1.89 to 2.12 Å, lengthen by between 0.05 and 0.17 Å, its bond to Sr, of 2.80 Å, lengthens by 0.02 Å, and its 3 bonds to Ba, of 2.80 to 2.91 Å, lengthen by 0.02 Å.", "At a charge of +2, but for the move of the valence-band top to HSE06's, holes are bound hardly more deeply than a lone one is in the perfect crystal, if at all. So that charge isn't counted. But it may be real, since it has a new bond between the host's own O atoms, which in r²SCAN came out 0.33 eV lower than the lowest that we found in the perfect crystal. Whether a charge more positive than 0 is stable isn't known, since that turns on an energy that this method can't give.", "These numbers aren't settled, and are only for information. With the Fermi level at the valence-band top, the formation energy came out at −0.93 eV at a charge of +2 and −0.20 eV at +1. Counted from the valence-band top, the runs put the level (+2/0) at 0.52 eV.", "O₂ is taken as no richer than at 1000 K and 1 bar, and all else is at 0 K.", "In such a compound of Ti, HSE06's gap may be too wide as well as too narrow, and the levels' depths err with it. The edges' error also passes into the formation energies of charged states, and of those with a shallow or localised carrier.", "The chemical potentials rest on energies at 0 K in r²SCAN, by our DFT code, of the elements, the host and any competing phases, each relaxed within its symmetry and searched for lower magnetic states in small cells. Those phases were picked from lists of known and predicted crystals by earlier calculations and learned potentials' estimates, so one may have been missed. Unmeasured cells that seem to be only the host with a little of the guest weren't counted.", "The formation energy depends only on the difference between the two chemical potentials, and other pairs may give the same.", "Between the charges +2 and 0 this Sr's Bader charge changes by only 0.01 e, so the carriers that make that difference probably lie mostly on the host's atoms."], "on HSE06": ["Our DFT code then relaxed the perfect cell and three of the defect's structures in HSE06, on the same lattice. The perfect cell's atoms moved by up to 0.04 Å, which gained 0.23 eV, and the defect's structures were given the same moves beforehand. The valence-band top and the gap of 4.16 eV are HSE06's by our DFT code for the crystal's own cell, whose atoms were relaxed likewise, but on a k-mesh and with its symmetry kept. That widened the gap by 0.20 eV.", "The study in r²SCAN has these doubts. At a charge of +2, but for the move of the valence-band top to HSE06's, holes are bound hardly more deeply than a lone one is in the perfect crystal, if at all. So that charge isn't counted. But it may be real, since it has a new bond between the host's own O atoms, which in r²SCAN came out 0.33 eV lower than the lowest that we found in the perfect crystal. Whether a charge more positive than 0 is stable isn't known, since that turns on an energy that this method can't give. The hybrid started only from its structures, so a level beside a charge of +2 isn't settled here either.", "At each structure's end our DFT code searched for a lower electronic state, with the net spin free. The atoms were held in that search, so it can miss a state that is lower only once they have moved. For the states that count it found none more than 0.03 eV lower.", "With r²SCAN, VASP also relaxed the states that are stable or nearly so in a larger supercell, of 130 atoms whose images lie 12.7 Å apart, and corrected them likewise. That changed their energies by −0.02 eV at +2, +0.01 eV at +1 and −0.01 eV at 0. HSE06 wasn't run in that cell, and its energies at those charges are given the same changes. Any other charge takes the change of the nearest one that was repeated without a trapped carrier. Where its own hole is spread and not trapped, that state takes the change of the one without it.", "As the Fermi level rises through the gap, the defect's charge seems to go from +2 to 0. (+2/0) isn't settled, and came out 0.76 eV above the valence-band top and 3.40 eV below the conduction-band bottom. It takes more than one electron at once (negative U), and there the charge +1 lies 0.39 eV higher. No negative state was found to be stable in the gap.", "Counting from the valence-band top, the study from r²SCAN's energies, in HSE06's gap of 3.96 eV on r²SCAN's structure, has (+2/0) at 0.52 eV. Not all of that study's levels are settled.", "At a charge of 0, it has 12 O at 2.67 to 2.98 Å, where Ba had 12 O at 2.75 to 2.95 Å. At a charge of +2, it has 11 O at 2.51 to 2.93 Å, where Ba had 12 O at 2.75 to 2.95 Å (of which 1 O is now 3.20 Å away), and 2 O atoms have moved 0.6 to 0.8 Å towards the defect's site, and two O have formed a bond of 1.47 Å.", "The defect's own relaxation in HSE06 gained 0.12 eV at +2, 0.06 eV at +1 and 0.00 eV at 0.", "The following capture's numbers are only for information, and aren't settled, since one of its two states isn't counted as stable. At a charge of +2 the defect can capture an electron from the conduction-band bottom, which frees 3.01 eV. Its luminescence isn't settled, since with the atoms held the charge of +1 didn't stay on the defect, so these numbers are only for information. Of that relaxation, 0.18 eV is the correction for the cell's size, mostly for the ions' polarisation beyond it. The motion and its forces are only those within the cell. By the forces that set off that motion, the phonons' mean energy is 10 meV, and so the Huang–Rhys factor is 283. That makes the band 0.42 eV wide at half its height in the cold, and 0.93 eV at 300 K. The two states' parabolas cross 0.00 eV up, which is the classical barrier to capture without light. Any error in HSE06's gap passes into these energies. This capture is at the level (+2/+1), 1.15 eV above the valence-band top and 3.01 eV below the conduction-band bottom. That isn't among the levels above, since the state at a charge of +1 misses being stable by 0.39 eV where it comes nearest. In that state, with one unpaired electron and 70% of the atoms' spin on one O, it has 12 O at 2.67 to 3.01 Å, where Ba had 12 O at 2.75 to 2.95 Å.", "In such a compound of Ti, HSE06's gap may be too wide as well as too narrow, and the levels' depths err with it.", "At a charge of +2, some of the holes are in a bond between the host's own O atoms. In HSE06 the lowest such bond that we found in the perfect crystal, calculated likewise, has its own level (+2/0) 0.62 eV above the valence-band top."], "on DD-RSH-CAM": ["Our DFT code then relaxed the perfect cell and three of the defect's structures in DD-RSH-CAM, on the same lattice. The perfect cell's atoms moved by up to 0.04 Å, which gained 0.33 eV, and the defect's structures were given the same moves beforehand. The valence-band top and the gap of 5.19 eV are DD-RSH-CAM's by our DFT code for the crystal's own cell, whose atoms were relaxed likewise, but on a k-mesh and with its symmetry kept. That widened the gap by 0.26 eV. DD-RSH-CAM's share of exact exchange falls from 100% at short range to 19% at long range, which is the inverse of the crystal's electronic permittivity, and is half way between at 0.3 Å. Where a band edge is made of d levels whose shell isn't full, DD-RSH-CAM's gap can be far too wide: by 1 to 3 eV in the monoxides from MnO to NiO (Liu et al., 2020, J. Phys.: Condens. Matter 32, 015502). In our tests it is 0.7 eV too wide in TiO₂, whose shell is empty, and in LiCoO₂, whose cobalt has no moment, it is 6.5 eV where HSE06 gives 4.2.", "The study in r²SCAN has these doubts. At a charge of +2, but for the move of the valence-band top to HSE06's, holes are bound hardly more deeply than a lone one is in the perfect crystal, if at all. So that charge isn't counted. But it may be real, since it has a new bond between the host's own O atoms, which in r²SCAN came out 0.33 eV lower than the lowest that we found in the perfect crystal. Whether a charge more positive than 0 is stable isn't known, since that turns on an energy that this method can't give. The hybrid started only from its structures, so a level beside a charge of +2 isn't settled here either.", "At each structure's end our DFT code searched for a lower electronic state, with the net spin free. The atoms were held in that search, so it can miss a state that is lower only once they have moved. For the states that count it found none more than 0.03 eV lower.", "With r²SCAN, VASP also relaxed the states that are stable or nearly so in a larger supercell, of 130 atoms whose images lie 12.7 Å apart, and corrected them likewise. That changed their energies by −0.02 eV at +2, +0.01 eV at +1 and −0.01 eV at 0. DD-RSH-CAM wasn't run in that cell, and its energies at those charges are given the same changes. Any other charge takes the change of the nearest one that was repeated without a trapped carrier. Where its own hole is spread and not trapped, that state takes the change of the one without it.", "As the Fermi level rises through the gap, the defect's charge seems to go from +2 to 0. (+2/0) isn't settled, and came out 1.38 eV above the valence-band top and 3.82 eV below the conduction-band bottom. It takes more than one electron at once (negative U), and there the charge +1 lies 0.27 eV higher. No negative state was found to be stable in the gap.", "Counting from the valence-band top, the study from r²SCAN's energies, in HSE06's gap of 4.0 eV, has (+2/0) at 0.52 eV. That puts (+2/0) 3.44 eV below HSE06's conduction-band bottom. Not all of that study's levels are settled.", "At a charge of 0, it has 12 O at 2.66 to 2.99 Å, where Ba had 12 O at 2.75 to 2.96 Å. At a charge of +2, it has 11 O at 2.52 to 2.94 Å, where Ba had 12 O at 2.75 to 2.96 Å (of which 1 O is now 3.21 Å away), and one O atom has moved 0.8 Å off its site, and two O have formed a bond of 1.46 Å.", "The defect's own relaxation in DD-RSH-CAM gained 0.16 eV at +2, 0.12 eV at +1 and 0.00 eV at 0.", "The following capture's numbers are only for information, and aren't settled, since one of its two states isn't counted as stable. At a charge of +2 the defect can capture an electron from the conduction-band bottom, which frees 3.55 eV. Its luminescence isn't settled, since with the atoms held the charge of +1 didn't stay on the defect, so these numbers are only for information. The atoms then move, by 5.2 amu^½ Å in mass-weighted distance, and give 3.22 eV to phonons, so the emission peaks at 0.33 eV. Of that relaxation, 0.15 eV is the correction for the cell's size, mostly for the ions' polarisation beyond it. The motion and its forces are only those within the cell. By the forces that set off that motion, the phonons' mean energy is 12 meV, and so the Huang–Rhys factor is 272. That makes the band 0.46 eV wide at half its height in the cold, and 0.97 eV at 300 K. The two states' parabolas cross 0.01 eV up, which is the classical barrier to capture without light. Any error in DD-RSH-CAM's gap passes into these energies. This capture is at the level (+2/+1), 1.64 eV above the valence-band top and 3.55 eV below the conduction-band bottom. That isn't among the levels above, since the state at a charge of +1 misses being stable by 0.27 eV where it comes nearest. In that state, with one unpaired electron and 76% of the atoms' spin on one O, it has 12 O at 2.67 to 3.02 Å, where Ba had 12 O at 2.75 to 2.96 Å.", "At a charge of +2, some of the holes are in a bond between the host's own O atoms. In DD-RSH-CAM the lowest such bond that we found in the perfect crystal, calculated likewise, has its own level (+2/0) 1.25 eV above the valence-band top."]}, "run_times": ["HSE06 single point, with a search for lower states, in our DFT code (60 atoms): 247 s on 8 vCPUs (AMD EPYC).", "HSE06 relaxation, with a search for lower states, in our DFT code (60 atoms): 240 s on 8 vCPUs (AMD EPYC).", "HSE06 band edges of the host in our DFT code (5 atoms): 7 s on 16 vCPUs (AMD EPYC).", "HSE06 relaxation of the host's own cell in our DFT code (5 atoms): 13 s on 8 vCPUs (AMD EPYC).", "HSE06 band edges of the host in our DFT code (5 atoms): 16 s on 8 vCPUs (Intel Xeon).", "HSE06 relaxation, with a search for lower states, in our DFT code (60 atoms): 21 s on one H100.", "HSE06 relaxation, with a search for lower states, in our DFT code, 2 runs (60 atoms): 17 to 37 s each on one H200.", "DD-RSH-CAM single point, with a search for lower states, in our DFT code (60 atoms): 341 s on 8 vCPUs (AMD EPYC).", "DD-RSH-CAM relaxation, with a search for lower states, in our DFT code (60 atoms): 403 s on 8 vCPUs (AMD EPYC).", "DD-RSH-CAM band edges of the host in our DFT code (5 atoms): 13 s on 16 vCPUs (AMD EPYC).", "DD-RSH-CAM relaxation of the host's own cell in our DFT code (5 atoms): 23 s on 8 vCPUs (AMD EPYC).", "DD-RSH-CAM band edges of the host in our DFT code (5 atoms): 83 s on 8 vCPUs (Intel Xeon).", "DD-RSH-CAM relaxation, with a search for lower states, in our DFT code, 3 runs (60 atoms): 31 to 62 s each on one H200.", "HSE06 single point, with a search for lower states, in our DFT code (60 atoms): 16 s on one H200.", "DD-RSH-CAM single point, with a search for lower states, in our DFT code (60 atoms): 36 s on one H200.", "HSE06 single point of a reference in our DFT code, 2 runs (1 atoms): 17 to 19 s each on 8 vCPUs (AMD EPYC).", "r²SCAN single point, with a search for lower states, in our DFT code, 3 runs (60 atoms): 25 to 57 s each on 8 vCPUs (AMD EPYC).", "r²SCAN single point of a reference in our DFT code, 2 runs (1 atoms): 2 to 3 s each on 8 vCPUs (AMD EPYC)."]}